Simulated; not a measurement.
{"formula": "Rb2LiCrI6", "space_group": "C2/m", "property": "refractive index and optical absorption", "method": {"name": "r²SCAN+U+rVV10 by independent particles, moved to HSE06's gap, without excitons, local fields, phonons or spin–orbit coupling", "program": "dft", "known_error": "We have no test on magnets, and in our tests on 54 other crystals with direct gaps over 1.2 eV, it missed the refractive index measured below the gap by 3% on average."}, "notes": ["In a magnet one shift for all transitions is crude, and those within an ion's own shell, which colour many such crystals, are missing. If p, d or f levels of I form a band edge, spin–orbit coupling mixes them, which can brighten a weak or forbidden transition, though not one that parity forbids, and can shrink the spread between polarisations.", "The onsets share the error of HSE06's gap. In our tests on 44 magnetic insulators of 3d metals, HSE06 missed the measured gap, mostly an edge of absorption, by 0.7 eV on average, and was usually too wide.", "The remaining notes are on the crystal's structure and ground state.", "In our tests on five chlorides and bromides, the gap in r²SCAN with a U was up to 1.5 eV too narrow.", "With spin–orbit coupling a gap in r²SCAN+U+rVV10 is usually too narrow, so it needn't be nearer the real one than the gap without.", "r²SCAN+U+rVV10 can choose the wrong magnetic order, or give one to a crystal that really has none."], "caution": "Some of these results are doubtful; see the notes after them.", "structure": {"cell": {"a": 13.514, "b": 7.971, "c": 7.006, "beta": 99.36}, "sites": [["Rb", "4i", 0.3338, 0, 0.2641], ["Li", "2a", 0, 0, 0], ["Cr", "2c", 0, 0, 0.5], ["I", "4i", 0.1672, 0, 0.7866], ["I", "8j", 0.0849, 0.2429, 0.2967]], "relaxed_in": "r²SCAN+U+rVV10 (U = 1 eV on Cr)", "starting_structure": "a calculated one, made by putting other elements into a structure from the Materials Project or the Crystallography Open Database and relaxing it with the learned potential PET-OMat"}, "values": {"refractive_index_at_long_wavelengths": 2.07, "electronic_permittivity": 4.3, "refractive_index_at_589_nm": 2.35, "refractive_index_at_589_nm_by_polarisation": {"at 39° from c": 2.22, "at 30° from a": 2.4, "along b": 2.41}, "birefringence_at_long_wavelengths": 0.058, "birefringence_at_589_nm": 0.192, "abbe_number": null, "onset_of_direct_absorption_at_1_per_μm_eV": 2.29, "onset_above_band_gap_eV": 0.26, "onset_of_direct_absorption_at_10_per_μm_eV": 2.41, "direct_absorption_at_589_nm_per_μm": 0, "efficiency_of_an_ideal_solar_cell_0.5_μm_thick_by_direct_absorption_percent": 14.7}, "ground_state": {"method": "r²SCAN+U+rVV10", "program": "dft", "energy_above_hull_meV_per_atom": 7, "magnetic_order": "antiferromagnetic"}, "notes_on_the_results": {"notes": ["Every transition is moved up by 0.72 eV, which makes the least direct gap 2.12 eV, as in HSE06. The band gap in HSE06 is 2.03 eV, and without phonons nothing is absorbed between the two.", "The transition across r²SCAN+U+rVV10's least direct gap is forbidden or nearly so: its Kane energy 2|p|²/m is under 0.01 eV. The first transition at that point whose mean Kane energy is 1 eV or more lies 2.25 eV higher.", "Some polarisation reaches 1 per μm at 2.27 eV, and at 2.35 eV all of them do, a spread of 0.08 eV. The first polarisation lies at 3° from c and the last at 23° from a, 80° apart.", "Up to 9 eV, the mean ε₂, smoothed by 0.1 eV, has peaks of 3.3 at 2.6 eV, 0.96 at 3.6 eV, 4.9 at 4.6 eV and 6.5 at 8.4 eV.", "The mean index rises by 0.1622 from 656 to 486 nm, for an Abbe number of 8.3, which doesn't count, since the crystal absorbs at or near those wavelengths.", "Sunlight (AM1.5G) offers 14.0 mA/cm² above the band gap of 2.03 eV, of which a film 500 nm thick on a mirror, with no reflection at its front, absorbs 9.3 by direct transitions. With only the radiative loss of a perfect absorber with that gap, a film's efficiency would be 14.7%.", "Spin–orbit coupling, which is left out, narrows the band gap by an estimated 0.15 eV, and may move the onsets by as much. The absorption at 589 nm could then be much stronger.", "The remaining notes are on the crystal's structure and ground state.", "The crystal's relaxation began in space group P-3m1 with 10 atoms in the primitive cell, and didn't keep that symmetry.", "The ground state's band edges weren't searched for again with spin–orbit coupling, so its gap with that may be too wide."]}, "run_times": {"this_property": ["HSE06 single point with band energies (20 atoms, 12 k-points, bands at 7 k-points, spin-polarised): 70 s on 32 vCPUs (Intel Xeon).", "r²SCAN+U+rVV10 single point with independent-particle optics (20 atoms, 72 k-points, 272 bands, k·p interpolation between the k-points, spin-polarised): 7.1 min on 16 vCPUs (Intel Xeon).", "r²SCAN+U+rVV10 single point with independent-particle optics (20 atoms, 72 k-points, 1 k-point for the optics, 45 empty bands, spin-polarised): 75 s on 16 vCPUs (Intel Xeon).", "Together these used 2.8 vCPU-hours."]}}